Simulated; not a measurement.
{"formula": "PtAg2Au6", "space_group": "C2/m", "property": "electric field gradients and quadrupole couplings", "method": {"name": "r²SCAN", "program": "dft", "known_error": "These runs use's own PAW data, which differ from the ground state's."}, "notes": ["The gradients are for atoms at rest. Vzz is the tensor's principal value of largest size. A coupling is the size of eQVzz/h, for the isotope's tabulated quadrupole moment Q (Stone, IAEA, INDC(NDS)-0833, 2021). A site's number counts its element's sites in the structure's order.", "Spin–orbit coupling is left out, which can move the gradients at and beside Pt and Au. In our tests it moved some heavy elements' by next to nothing, and Bi's in Bi₂Se₃ by over half.", "We haven't compared a gradient at Pt with measurement, so the known error doesn't cover it."], "caution": "Some of these results are doubtful; see the notes after them.", "values": {"sites": {"Pt": {"Vzz_1e21_V_per_m2": 2.16, "asymmetry": 0.6}, "Ag": {"Vzz_1e21_V_per_m2": -2.32, "asymmetry": 0.42}, "Au1": {"Vzz_1e21_V_per_m2": 4.6, "asymmetry": 0.23, "Vzz_axis": "along b", "isotope": "197Au", "quadrupole_coupling_size_MHz": 60.9, "highest_NQR_line_MHz": 30.7}, "Au2": {"Vzz_1e21_V_per_m2": 8.18, "asymmetry": 0.58, "Vzz_axis": "at 25° to its shortest bond (to Au)", "isotope": "197Au", "quadrupole_coupling_size_MHz": 108, "highest_NQR_line_MHz": 57.1}, "Au3": {"Vzz_1e21_V_per_m2": -2.74, "asymmetry": 0.44, "Vzz_axis": "at 13° to its shortest bond (to Au)", "isotope": "197Au", "quadrupole_coupling_size_MHz": 36.2, "highest_NQR_line_MHz": 18.7}}}, "structure": {"cell": {"a": 8.663, "b": 4.898, "c": 7.497, "beta": 101.02}, "sites": [["Pt", "2a", 0, 0, 0], ["Ag", "4i", 0.2223, 0, 0.3338], ["Au", "4i", 0.1084, 0, 0.6686], ["Au", "4i", 0.333, 0, 0.9975], ["Au", "4i", 0.4442, 0, 0.6657]], "relaxed_in": "r²SCAN", "starting_structure": "a calculated one from the Alexandria database"}, "ground_state": {"method": "r²SCAN", "program": "dft", "energy_above_hull_meV_per_atom": 45, "magnetic_order": "none"}, "notes_on_the_results": {"notes": ["At Au1, a coarser mesh of k-points changes the gradient by 5%.", "At Au3, a coarser mesh of k-points changes the gradient by 7%.", "By Löwdin's projections in the DFT code, Au1's d orbitals hold 9.78 electrons, and dxy + dx²−y² − (dxz + dyz)/2 − dz² is −0.01, with z along the axis of Vzz; Au2's d orbitals hold 9.74 electrons, and dxy + dx²−y² − (dxz + dyz)/2 − dz² is −0.02, with z along the axis of Vzz; Au3's d orbitals hold 9.79 electrons, and dxy + dx²−y² − (dxz + dyz)/2 − dz² is +0.01, with z along the axis of Vzz. These counts move charge from anions to cations, so they compare only between sites with like neighbours, and to about 0.03 electron. A positive imbalance makes Vzz more positive, but uneven p orbitals, which aren't counted, often outweigh it.", "The gradient at Pt is what is left of large parts that cancel.", "The gradient at Au1, Au2 and Au3 is less sure than the known error says. Those of linear gold(I) were 11 to 38% too small, and those of square-planar gold(III) up to 1.9 mm/s off, most of all where the measured one is near zero.", "At Pt and Ag, a coarser mesh of k-points may change the gradient by up to a quarter, or by 0.04 × 10²¹ V/m² where it is small."]}, "run_times": {"this_property": ["r²SCAN single point with electric field gradients (9 atoms, 2,601 k-points): 93 s on 16 vCPUs (Intel Xeon).", "r²SCAN single point with electric field gradients on a coarser k-mesh as a check (9 atoms, 1,183 k-points): 3.0 min on 4 vCPUs (Intel Xeon).", "r²SCAN single point (9 atoms, 600 k-points): 32 s on 16 vCPUs (Intel Xeon).", "Together these used 45 vCPU-minutes."]}}